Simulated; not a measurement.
{"compound": "Ru(C20H28)", "formula": "C20H28Ru", "g_per_mol": 369.5, "ligands_with_charges_guessed_from_their_bond_lengths": {"C20H28": "CC(C)(C)C([c-]1cccc1)C([c-]1cccc1)C(C)(C)C, bound by 10 C"}, "crystal": "The start is a measured structure (at 100 K, David E. Herbert et al., 2010, doi:10.1021/ja9087049; COD 4101880). As it's used here, it's in Pbca and is made of molecules, with 8 C20H28Ru in a primitive cell.", "method": "Plane-wave PAW DFT in VASP 6.6.1, at 520 eV, without spin–orbit coupling. rev-vdW-DF2 relaxed the crystal, with its cell and in its starting symmetry unless a mode at Γ proved clearly unstable, and the free molecule. r²SCAN-D4, r²SCAN+rVV10 and, in all but the dearest crystals, PBE0-D4 are single points on those structures. The compound is taken to stay this crystal and to evaporate whole: melting, other crystal forms, the loss of a ligand and decomposition weren't calculated, so a value doesn't show that it can be sublimed. Each molecule is in a cube that keeps it over 9 Å from its images, with a dipole correction. The crystal's k-mesh is 2×1×1 for its energies, in a primitive cell of 8.6×15.3×24.6 Å, and repeats over at least 10.5 Å for its relaxation. PBE0's exact exchange is cut off at 7 Å in both phases. No larger or smaller molecule was tried in the vapour. Its vibrations weren't calculated, so it has no vapour pressure, and the crystal's stability is untested.", "known_errors": ["In a check against measurements, rev-vdW-DF2 met our marks for enthalpies and temperatures, but missed our mark for changes between like compounds. They're mostly halides, carbonyls, cyclopentadienyls and β-diketonates, with no amide or alkoxide. Some vibrations, single points and gases' shapes were redone after its first scores.", "On 69 measured crystals the enthalpy's mean error was 13% in rev-vdW-DF2, 13% in r²SCAN-D4, 19% in r²SCAN+rVV10 and 11% in PBE0-D4, with biases of +8%, +3%, +17% and +3%. Part of that is the measurements', as two of one compound differ by 13% on average, in the 39 that have several. In rev-vdW-DF2 the change between 92 like pairs was off by 14 kJ/mol (81% of its mean size), with the right sign in 40 of the 53 changes of 10 kJ/mol or more.", "On 29, the kelvins at which a measured pressure is reached were off by 8%, 12%, 8% and 12%, in that order of methods, and the pressures by a mean 1.0, 1.6, 1.0 and 1.7 powers of ten. For the 16 metal-organics, hypothetical packings included, log10 of the calculated pressure over the measured one averaged +1.2, +1.9, +0.1 and +2.4, and 9 M(acac)3's entropies of sublimation were 12 to 20% too high, which r²SCAN+rVV10's high enthalpies offset.", "Hypothetical packings were off by 24% in 25 enthalpies and 15% in 6 temperatures, in rev-vdW-DF2. The worst temperature, ZrBr4's, was off by -44%.", "A second DFT program, our DFT code, repeated 44 early crystals' static energies on the same structures. It differed by a mean 1.5% in r²SCAN+rVV10, but was always lower in rev-vdW-DF2: by 4 to 7% for compounds with carbon, and by up to 18% for halides.", "In small crystals, 680 eV (six tested) or finer grids (five) moved the static energies by 0.6% at most. Another 3 Å on the least vacuum and the mesh's least repeat (eleven) moved them by up to 0.3%, or 2% in SbI3. A larger cell for the vibrations moved six crystals' entropies by up to 1.6%, and their lowest optical modes by up to 7%, but in 39 whose first cell had forces of over 0.04 eV/Å it moved the entropy by up to 6%, and in 17 of those a low mode by 10 to 58%. ", "For a random 30 early molecules of over 35 atoms, a longer search of the gas's shapes, from another seed, gained at most 0.6 kJ/mol (0.3% of the static energy). "], "spin": {"net_unpaired_electrons": "0", "about": "No other spin of the crystal's own molecule was calculated."}, "sublimation": [{"change": "Ru(C20H28), crystal → Ru(C20H28), gas", "static_energy_kJ_per_mol": {"rev-vdW-DF2": 128.1, "r²SCAN-D4": 113.0, "r²SCAN+rVV10": 134.5, "PBE0-D4": 106.8, "range": "27.7 kJ/mol, 23% of their mean size"}, "enthalpy_at_298_K_kJ_per_mol_guessed_as_2RT_less": {"rev-vdW-DF2": 123.2, "r²SCAN-D4": 108.1, "r²SCAN+rVV10": 129.5, "PBE0-D4": 101.9, "range": "27.6 kJ/mol, 24% of their mean size"}}], "parts_of_the_first_static_energy_kJ_per_mol": {"parting_the_rigid_molecules_in_rev-vdW-DF2": 130.0, "their_relaxing_in_the_gas_in_rev-vdW-DF2": -1.9, "the_D4_term_of_r²SCAN-D4": 75.9, "the_D4_term_of_PBE0-D4": 119.6}, "in_rev-vdW-DF2": {"mean_bonds_Å": {"measured": {"Ru–C": 2.165}, "relaxed_crystal": {"Ru–C": 2.17}, "gas": {"Ru–C": 2.171}}, "crystal": {"density_g_per_cm3": 1.519, "short_contacts_between_molecules_Å": {"H···H": 2.15, "C···H": 2.78, "C···C": 3.62, "Ru···C": 3.96}, "space_group": "Pbca", "hall_symbol": "-P 2ac 2ab", "cell_Å_and_degrees": [8.595, 24.597, 15.286, 90.0, 90.0, 90.0], "fractional_sites": "Ru 0.3886 0.6085 0.3567; C 0.0496 0.5707 0.6225; C 0.9134 0.6593 0.5810; C 0.8910 0.5772 0.4890; C 0.4389 0.6197 0.6314; C 0.2517 0.6909 0.6811; C 0.4845 0.7191 0.6038; C 0.1435 0.6276 0.4877; C 0.2730 0.6724 0.5154; C 0.0046 0.6096 0.5478; C 0.3605 0.6735 0.6060; C 0.2689 0.5344 0.3024; C 0.3806 0.5181 0.3669; C 0.4672 0.6838 0.2899; C 0.5953 0.6624 0.3391; C 0.1622 0.5712 0.3432; C 0.3416 0.5446 0.4482; C 0.3414 0.6943 0.3498; C 0.5472 0.6588 0.4288; C 0.2086 0.5797 0.4337; C 0.3870 0.6774 0.4369; H 0.1172 0.5900 0.6749; H 0.1184 0.5363 0.5970; H 0.9435 0.5535 0.6525; H 0.8133 0.6458 0.6207; H 0.8670 0.6827 0.5251; H 0.9825 0.6874 0.6207; H 0.9429 0.5389 0.4664; H 0.8563 0.6007 0.4306; H 0.7853 0.5669 0.5264; H 0.5281 0.6068 0.5842; H 0.3534 0.5866 0.6373; H 0.4963 0.6241 0.6955; H 0.3212 0.6971 0.7409; H 0.1620 0.6608 0.6967; H 0.1937 0.7298 0.6659; H 0.4297 0.7584 0.5871; H 0.5794 0.7120 0.5573; H 0.5364 0.7229 0.6694; H 0.0822 0.6512 0.4364; H 0.2066 0.7111 0.5163; H 0.2639 0.5208 0.2346; H 0.4757 0.4896 0.3568; H 0.4662 0.6929 0.2203; H 0.7085 0.6507 0.3130; H 0.0644 0.5908 0.3103; H 0.4062 0.5404 0.5090; H 0.2282 0.7109 0.3320; H 0.6194 0.6426 0.4808"}, "gas": {"Ru(C20H28)": {"search": "The learned potential OrbMol-v2 relaxed 16 shaken starts, with any groups turned, and no other isomer tried. DFT relaxed the shape that it has in the crystal's start, and the potential's lowest. They ended within 0.3 kJ/mol.", "ligand_atoms_at_bonding_distance": "Ru has 10 C", "dipole_D": 1.27, "structure_Å": "Ru 0.990 -1.068 0.640; C -1.536 1.179 -3.130; C -0.660 3.360 -2.127; C 0.852 1.766 -3.238; C -3.066 -0.173 -0.102; C -3.237 2.310 -0.215; C -2.909 1.270 1.958; C -0.054 1.153 -0.983; C -0.936 1.288 0.374; C -0.405 1.858 -2.341; C -2.505 1.138 0.469; C 2.216 -1.896 -1.060; C 0.946 -2.556 -1.030; C 1.629 -0.409 2.675; C 0.544 -1.329 2.822; C 1.973 -0.491 -1.185; C -0.084 -1.557 -1.151; C 1.168 0.688 1.866; C -0.575 -0.814 2.087; C 0.538 -0.250 -1.202; C -0.199 0.443 1.453; H -2.515 1.240 -2.642; H -1.304 0.114 -3.290; H -1.633 1.650 -4.121; H -0.837 3.855 -3.095; H 0.227 3.832 -1.672; H -1.518 3.573 -1.482; H 1.087 0.728 -3.513; H 1.734 2.198 -2.737; H 0.681 2.334 -4.166; H -2.648 -1.062 0.387; H -2.872 -0.260 -1.181; H -4.159 -0.198 0.040; H -4.318 2.221 -0.017; H -3.110 2.337 -1.301; H -2.906 3.276 0.198; H -2.479 2.187 2.396; H -2.593 0.426 2.580; H -4.006 1.349 2.032; H 0.839 1.722 -0.661; H -0.779 2.343 0.674; H 3.190 -2.376 -1.022; H 0.781 -3.629 -0.972; H 2.611 -0.491 3.134; H 0.547 -2.244 3.409; H 2.734 0.288 -1.217; H -1.152 -1.757 -1.157; H 1.767 1.551 1.575; H -1.533 -1.318 2.011"}}}, "run_times": ["r²SCAN single point on a molecule, to choose its spin, in VASP (49 atoms): 98 s on 16 vCPUs (AMD EPYC).", "rev-vdW-DF2 relaxation of a crystal and its cell in VASP (392 atoms): 6,654 s on 32 vCPUs (AMD EPYC).", "single points on a crystal, up to r²SCAN+rVV10, in VASP (392 atoms): 2,024 s on 32 vCPUs (AMD EPYC).", "single points on a crystal, up to PBE0, in VASP (392 atoms): 5,527 s on 32 vCPUs (AMD EPYC).", "rev-vdW-DF2 single point on a molecule in its crystal's shape, in VASP (49 atoms): 121 s on 16 vCPUs (AMD EPYC).", "a search of a molecule's shapes, with the learned potential OrbMol-v2 (49 atoms): 134 s on 8 vCPUs (AMD EPYC).", "rev-vdW-DF2 relaxation of a molecule in VASP, 2 runs (49 atoms): 862 to 1,328 s each on 16 vCPUs (AMD EPYC).", "single points on a molecule, up to r²SCAN+rVV10, in VASP (49 atoms): 331 s on 16 vCPUs (Intel Xeon).", "single points on a molecule, up to PBE0, in VASP (49 atoms): 463 s on 16 vCPUs (AMD EPYC)."]}